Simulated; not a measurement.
{"formula": "CsK2Na3I6", "space_group": "C2/m", "property": "Bader charges", "method": {"name": "r²SCAN+rVV10, with Bader's analysis of the density", "program": "our DFT code", "known_error": "In our tests on over 100 crystals, our DFT code's and VASP's mean charges of an element differed by 0.01 e in the median, and by about 0.3 e at most, in perchlorates, where our DFT code's match a calculation with all the electrons."}, "notes": ["A Bader charge is not an oxidation state: in a salt it's usually smaller, and in an alloy it also counts how the atoms share the space.", "Our own script averages the atoms' charges, and gives any maximum of the density on a bond between two like atoms of a non-metal or metalloid to those atoms.", "The values leave out spin–orbit coupling.", "The remaining notes are on the crystal's structure and ground state.", "The gap of a halide in r²SCAN+rVV10 is typically 25 to 35% too narrow, by our tests.", "With spin–orbit coupling a gap in r²SCAN+rVV10 is usually too narrow, so it needn't be nearer the real one than the gap without."], "values": {"mean_charges_e": {"Cs": 0.78, "K": 0.83, "Na": 0.87, "I": -0.84}, "mean_basin_volumes_Å3": {"Cs": 38.8, "K": 23.3, "Na": 10.7, "I": 59.7}}, "structure": {"cell": {"a": 21.167, "b": 4.757, "c": 9.796, "beta": 104.89}, "sites": [["Cs", "2a", 0, 0, 0], ["K", "4i", 0.3325, 0, 0.6652], ["Na", "2c", 0, 0, 0.5], ["Na", "4i", 0.334, 0, 0.1716], ["I", "4i", 0.162, 0, 0.5946], ["I", "4i", 0.1785, 0, 0.0741], ["I", "4i", 0.4941, 0, 0.2822]], "relaxed_in": "r²SCAN+rVV10", "starting_structure": "a calculated one from the Alexandria database"}, "ground_state": {"method": "r²SCAN+rVV10", "program": "our DFT code", "energy_above_hull_meV_per_atom": 33, "magnetic_order": "none"}, "run_times": {"this_property": ["Our DFT code, r²SCAN+rVV10 single point with Bader charges (12 atoms, 96 k-points): 20 s on 16 vCPUs (Intel Xeon)."]}}